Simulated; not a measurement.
{"formula": "Cu6SnWS8", "space_group": "F-43m", "property": "spin–orbit splittings at the band edges", "method": {"name": "r²SCAN with spin–orbit coupling", "program": "dft", "known_error": "In our tests on 11 semiconductors with no atom heavier than tellurium, r²SCAN's split-off energies were typically 5% under the measured ones (in Carrier and Wei, arXiv:cond-mat/0403409), while its gaps are usually too narrow, and its spin splittings have had only one test against measurement (Sakano et al., arXiv:1205.3005)."}, "notes": ["The bands, and so the gap, were made self-consistent with spin–orbit coupling, with no atom moved.", "The remaining notes are on the crystal's structure and ground state.", "r²SCAN puts Cu's and Ag's filled d levels too high, so such a compound's gap is typically 0.6 to 1.1 eV too narrow, and can close."], "caution": "Some of these results are doubtful; see the notes after them.", "values": {"r²SCAN_gap_without_the_coupling_eV": 0.77, "r²SCAN_gap_with_the_coupling_eV": 0.74, "valence_top_at": "Γ", "conduction_bottom_at": "Γ", "valence_spin_splitting_meV": 0, "valence_spin_splitting_coefficient_α_eV_Å": "under 0.05", "conduction_spin_splitting_meV": 0, "conduction_spin_splitting_coefficient_α_eV_Å": "under 0.05"}, "structure": {"cell": {"a": 10.806}, "sites": [["Cu", "24f", 0.2515, 0, 0], ["Sn", "4c", 0.25, 0.25, 0.25], ["W", "4a", 0, 0, 0], ["S", "16e", 0.3803, 0.3803, 0.3803], ["S", "16e", 0.8795, 0.8795, 0.8795]], "relaxed_in": "r²SCAN", "starting_structure": "a calculated one from the Materials Cloud three-dimensional crystals database, as copied in the data set Massive Atomic Diversity"}, "ground_state": {"method": "r²SCAN", "program": "dft", "energy_above_hull_meV_per_atom": 0, "magnetic_order": "none"}, "notes_on_the_results": {"notes": ["Without the coupling, the valence edge at Γ is a threefold level. With it, the second pair of levels there lies 53 meV lower than the first, and the third 53 meV lower. The closest fit to one threefold level has a split-off energy of 53 meV, with the reverse of the coupling's sign in p orbitals. That doesn't count as a value, since without the coupling another level lies only 255 meV beyond it, and may be among those pairs.", "Without the coupling, the conduction edge isn't a threefold level that lies clear of the other bands, so it gets no split-off energy.", "Spins at the valence edge: the band's two branches lie within 1 meV of each other. Near Γ they have no splitting that is linear in k, or one with a coefficient under 0.05 eV Å.", "Spins at the conduction edge: the band's two branches lie within 1 meV of each other. Near Γ they have no splitting that is linear in k, or one with a coefficient under 0.05 eV Å.", "The remaining notes are on the crystal's structure and ground state.", "Learned potentials relaxed some other structures of this formula and put them higher, and DFT didn't calculate them, so one may still be lower."]}, "run_times": {"this_property": ["r²SCAN+SOC single point with band energies (16 atoms, 4×4×4 k-mesh, with a search for the band edges): 92 s on 16 vCPUs (AMD EPYC)."]}}